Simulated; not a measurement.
{"material": "CaPb₃ on c-BN(110)", "family": "contacts to nitride semiconductors", "design": {"semiconductor": "c-BN", "face": "(110)", "contact": "CaPb3"}, "name": "CaPb₃ on c-BN(110)", "semiconductor": "c-BN", "semiconductor_face": "(110)", "contact": "CaPb3", "contact_structure": "relaxed from COD 5910096", "contact_space_group": "Pm-3m", "spin": "none, so any magnetic order is left out", "terminating_element": null, "segregated_element": null, "method": "Periodic cells of alternating semiconductor and contact, each with two interfaces and its own orientation of the contact, which takes the strain. The learned potential PET-MAD chose each cell's endings and arrangement. Our DFT code then relaxed all but the semiconductor's middle in r²SCAN (PAW, 480 eV). A barrier joins r²SCAN's Fermi level to the bulk's HSE06 band edges through the electrostatic potential in that middle, with spin–orbit coupling in the valence edge. It and the interface energy are means of the cell's two interfaces. The interface energy is against the bulk semiconductor and the strained contact, whose strain energy is the learned potential's, at the chemical potentials given, which are in the middle of any range that is left free, and against the pure element for any added atoms. That with no reservoir has each cell at the potentials that favour it least, of those that the two crystals allow. A relaxation has settled once its forces are under 0.12 eV/Å and the next step promises under 0.03 eV, or once they are under 0.35 eV/Å and two steps have gained under 0.03 eV.", "check_against_measurements": {"summary": "This method failed its comparison with measurements on such contacts. Against published electron barriers of 13 contacts on GaN and AlN, it was 1.16 eV off (root mean square), though studies of n-type and p-type layers differ by more than that among themselves. Within one study, the difference between two contacts was 1.00 eV off, which is worse than the 0.42 eV of predicting none. AlGaN₂, BN, most compounds and interface energies are unchecked. That comparison came before the search was made to favour stoichiometric faces, and a rerun of most of its cases was still worse than predicting none. The calculated gaps of GaN and AlN are 3.15 and 5.61 eV, against a measured 3.43 (Liu et al., MRS Proceedings) and 6.02 (Physical Review B 82, 075208, 2010). So these values are this method's, and aren't known to be a real contact's.", "properties": {}}, "notes": ["with one cell, the barrier is that of the arrangement found, and another search could give a different one", "every interface is clean and at 0 K; the search lets the outer 3 to 4 Å of each crystal mix, which for a reactive metal can take up most or all of the contact, as that may be only 11 Å thick", "the search is short and can miss the lowest arrangement, and the barriers have no image lowering or band bending", "the k-mesh is shifted to leave out the zone's centre, so states at a band's very edge aren't sampled; a negative barrier means that the Fermi level lies in the band, and its size is rough", "VASP supplied the band edges' small steps from the k-mesh to the true extrema, and the spin–orbit shift", "in choosing the cells, any more or less N than a stoichiometric face has was priced at whichever end of the semiconductor's range of chemical potentials favours it least"], "electron_barrier_eV": 1.97, "hole_barrier_eV": 3.81, "hse06_band_gap_eV": 5.78, "interface_energy_J_per_m2": 2.88, "interface_energy_with_no_reservoir_J_per_m2": 3.46, "values_are": "means over the cells", "cells_without_a_result": 0, "barrier_standard_error_eV": 0.27, "barrier_standard_error_is": "from the 0.27 eV by which such a contact's cells usually scatter", "chemical_potentials_against_the_elements_eV": {"B": -1.32, "N": -1.32, "Ca": -0.8, "Pb": -0.27}, "cells": [{"contact_face": "(110)", "contact_strains_percent": [4.0, 4.0], "area_angstrom2": 36.9, "formula": "B60Ca7N60Pb11", "electron_barrier_eV": 1.97, "hole_barrier_eV": 3.81, "interface_energy_J_per_m2": 2.88, "k_mesh": [6, 4, 1], "largest_force_eV_per_angstrom": 0.183, "relaxation_settled": true, "thickest_mixed_layer_angstrom": 0.0, "contact_atoms": 18, "contact_atoms_over_3.6_angstrom_from_the_semiconductors": 14, "structure_from_the_learned_potential": {"lattice_angstrom": [[5.11, 0.0, 0.0], [0.0, 7.227, 0.0], [-0.026, -0.021, 35.417]], "species": ["Pb", "Pb", "Ca", "Ca", "N", "N", "N", "N", "B", "B", "B", "B", "N", "N", "N", "N", "B", "B", "B", "B", "N", "N", "N", "N", "B", "B", "B", "B", "N", "N", "N", "N", "B", "B", "B", "B", "N", "N", "N", "N", "B", "B", "B", "B", "N", "N", "N", "N", "B", "B", "B", "B", "N", "N", "N", "N", "B", "B", "B", "B", "N", "N", "N", "N", "B", "B", "B", "B", "N", "N", "N", "N", "B", "B", "B", "B", "N", "N", "N", "N", "B", "B", "B", "B", "B", "B", "B", "B", "N", "N", "N", "N", "B", "N", "B", "B", "B", "N", "N", "N", "B", "B", "B", "B", "N", "N", "N", "N", "B", "B", "B", "B", "N", "N", "N", "N", "B", "B", "B", "B", "N", "N", "N", "N", "Ca", "Ca", "Pb", "Pb", "Pb", "Ca", "Pb", "Pb", "Pb", "Ca", "Pb", "Pb", "Pb", "Ca"], "cartesian_positions_angstrom": [[2.565, 2.771, -11.986], [2.563, 6.764, -11.886], [5.119, 5.027, -10.553], [5.117, 1.414, -10.418], [3.849, 4.409, -8.363], [1.266, 4.411, -8.362], [3.853, 0.797, -8.341], [1.269, 0.801, -8.339], [2.558, 3.757, -8.102], [2.561, 0.141, -8.097], [5.113, 3.742, -8.044], [5.116, 0.122, -8.034], [2.558, 6.27, -7.087], [2.559, 2.66, -7.084], [5.11, 6.258, -7.055], [5.114, 2.648, -7.054], [1.28, 5.396, -7.029], [3.833, 5.393, -7.026], [3.834, 1.785, -7.022], [1.284, 1.784, -7.018], [3.835, 4.498, -5.758], [3.834, 0.885, -5.757], [1.284, 4.5, -5.762], [1.283, 0.885, -5.753], [2.558, -0.011, -5.714], [2.558, 3.604, -5.719], [5.116, 3.607, -5.708], [5.115, -0.007, -5.706], [2.561, 6.307, -4.481], [5.112, 2.697, -4.48], [0.003, 6.309, -4.481], [2.554, 2.695, -4.484], [3.834, 1.801, -4.454], [3.836, 5.412, -4.452], [1.284, 5.414, -4.456], [1.279, 1.799, -4.452], [3.832, 4.517, -3.194], [3.832, 0.903, -3.194], [1.278, 4.517, -3.194], [1.278, 0.903, -3.194], [0.0, 0.0, -3.194], [0.0, 3.613, -3.194], [2.555, 0.0, -3.194], [2.555, 3.613, -3.194], [0.0, 6.323, -1.916], [0.0, 2.71, -1.916], [2.555, 6.323, -1.916], [2.555, 2.71, -1.916], [1.278, 1.807, -1.916], [1.278, 5.42, -1.916], [3.832, 1.807, -1.916], [3.832, 5.42, -1.916], [1.278, 0.903, -0.639], [1.278, 4.517, -0.639], [3.832, 0.903, -0.639], [3.832, 4.517, -0.639], [2.555, 3.613, -0.639], [2.555, 7.227, -0.639], [5.11, 3.613, -0.639], [5.11, 7.227, -0.639], [2.555, 2.71, 0.639], [2.555, 6.323, 0.639], [0.0, 2.71, 0.639], [0.0, 6.323, 0.639], [3.832, 5.42, 0.639], [3.832, 1.807, 0.639], [1.278, 5.42, 0.639], [1.278, 1.807, 0.639], [3.832, 4.517, 1.916], [3.832, 0.903, 1.916], [1.278, 4.517, 1.916], [1.278, 0.903, 1.916], [0.0, 0.0, 1.916], [0.0, 3.613, 1.916], [2.555, 0.0, 1.916], [2.555, 3.613, 1.916], [0.0, 6.323, 3.194], [0.0, 2.71, 3.194], [2.555, 6.323, 3.194], [2.555, 2.71, 3.194], [1.278, 1.807, 3.194], [1.278, 5.42, 3.194], [3.832, 1.807, 3.194], [3.832, 5.42, 3.194], [5.108, 3.612, 4.454], [5.11, -0.006, 4.458], [2.554, 3.611, 4.463], [2.553, -0.004, 4.458], [1.275, 0.896, 4.474], [3.831, 0.894, 4.475], [1.274, 4.512, 4.478], [3.83, 4.512, 4.477], [1.276, 1.8, 5.728], [5.106, 2.7, 5.749], [3.83, 1.798, 5.729], [3.828, 5.412, 5.735], [1.276, 5.412, 5.736], [2.553, 2.696, 5.761], [2.552, 6.312, 5.758], [5.106, 6.31, 5.754], [5.107, 3.607, 6.98], [5.107, -0.001, 6.973], [2.552, 3.607, 6.992], [2.551, -0.008, 6.991], [1.278, 0.885, 7.029], [3.824, 0.884, 7.03], [3.828, 4.496, 7.039], [1.275, 4.497, 7.042], [1.273, 1.78, 8.294], [3.825, 1.781, 8.294], [1.273, 5.399, 8.304], [3.828, 5.396, 8.301], [5.104, 2.648, 8.332], [5.104, 6.262, 8.331], [2.549, 2.658, 8.36], [2.552, 6.269, 8.365], [5.106, 0.119, 9.318], [5.105, 3.74, 9.324], [2.551, 0.142, 9.376], [2.55, 3.754, 9.382], [1.257, 0.803, 9.621], [3.844, 0.802, 9.622], [1.258, 4.412, 9.64], [3.842, 4.411, 9.642], [-0.004, 1.43, 11.698], [-0.002, 5.043, 11.83], [2.55, 6.766, 13.155], [2.551, 2.779, 13.269], [0.003, 4.055, 14.947], [-0.004, 0.496, 15.113], [2.551, 6.051, 16.575], [2.549, 2.527, 16.569], [-0.001, 0.418, 18.344], [-0.007, 4.166, 18.348], [2.539, 2.514, 20.123], [2.542, 6.036, 20.115], [-0.012, 4.043, 21.743], [-0.018, 0.481, 21.575]]}, "structure_relaxed_in_r2scan": {"lattice_angstrom": [[5.11, 0.0, 0.0], [0.0, 7.227, 0.0], [-0.003, -0.023, 35.38]], "species": ["Pb", "Pb", "Ca", "Ca", "N", "N", "N", "N", "B", "B", "B", "B", "N", "N", "N", "N", "B", "B", "B", "B", "N", "N", "N", "N", "B", "B", "B", "B", "N", "N", "N", "N", "B", "B", "B", "B", "N", "N", "N", "N", "B", "B", "B", "B", "N", "N", "N", "N", "B", "B", "B", "B", "N", "N", "N", "N", "B", "B", "B", "B", "N", "N", "N", "N", "B", "B", "B", "B", "N", "N", "N", "N", "B", "B", "B", "B", "N", "N", "N", "N", "B", "B", "B", "B", "B", "B", "B", "B", "N", "N", "N", "N", "B", "N", "B", "B", "B", "N", "N", "N", "B", "B", "B", "B", "N", "N", "N", "N", "B", "B", "B", "B", "N", "N", "N", "N", "B", "B", "B", "B", "N", "N", "N", "N", "Ca", "Ca", "Pb", "Pb", "Pb", "Ca", "Pb", "Pb", "Pb", "Ca", "Pb", "Pb", "Pb", "Ca"], "cartesian_positions_angstrom": [[2.556, 3.085, -11.934], [2.556, 6.837, -11.825], [5.11, 5.08, -10.468], [5.111, 1.588, -10.32], [3.833, 4.512, -8.304], [1.277, 4.511, -8.303], [3.848, 0.822, -8.304], [1.265, 0.822, -8.305], [2.556, 3.853, -8.121], [2.557, 0.15, -8.096], [5.11, 3.674, -8.278], [5.112, 0.151, -7.999], [2.556, 6.314, -7.041], [2.556, 2.705, -7.081], [5.112, 6.294, -7.01], [5.113, 2.695, -7.044], [1.28, 5.408, -7.057], [3.834, 5.409, -7.058], [3.842, 1.828, -7.058], [1.271, 1.825, -7.058], [3.83, 4.51, -5.745], [3.832, 0.906, -5.742], [1.279, 4.507, -5.744], [1.282, 0.902, -5.742], [2.558, 0.003, -5.733], [2.556, 3.616, -5.741], [5.108, 3.609, -5.756], [5.111, 0.004, -5.713], [2.555, 6.319, -4.471], [5.112, 2.709, -4.47], [0.001, 6.319, -4.464], [2.556, 2.707, -4.473], [3.835, 1.809, -4.471], [3.832, 5.413, -4.475], [1.279, 5.412, -4.476], [1.278, 1.808, -4.472], [3.832, 4.517, -3.194], [3.832, 0.903, -3.194], [1.278, 4.517, -3.194], [1.278, 0.903, -3.194], [0.0, 0.0, -3.194], [0.0, 3.613, -3.194], [2.555, 0.0, -3.194], [2.555, 3.613, -3.194], [0.0, 6.323, -1.916], [0.0, 2.71, -1.916], [2.555, 6.323, -1.916], [2.555, 2.71, -1.916], [1.278, 1.807, -1.916], [1.278, 5.42, -1.916], [3.832, 1.807, -1.916], [3.832, 5.42, -1.916], [1.278, 0.903, -0.639], [1.278, 4.517, -0.639], [3.832, 0.903, -0.639], [3.832, 4.517, -0.639], [2.555, 3.613, -0.639], [2.555, 7.227, -0.639], [5.11, 3.613, -0.639], [5.11, 7.227, -0.639], [2.555, 2.71, 0.639], [2.555, 6.323, 0.639], [0.0, 2.71, 0.639], [0.0, 6.323, 0.639], [3.832, 5.42, 0.639], [3.832, 1.807, 0.639], [1.278, 5.42, 0.639], [1.278, 1.807, 0.639], [3.832, 4.517, 1.916], [3.832, 0.903, 1.916], [1.278, 4.517, 1.916], [1.278, 0.903, 1.916], [0.0, 0.0, 1.916], [0.0, 3.613, 1.916], [2.555, 0.0, 1.916], [2.555, 3.613, 1.916], [0.0, 6.323, 3.194], [0.0, 2.71, 3.194], [2.555, 6.323, 3.194], [2.555, 2.71, 3.194], [1.278, 1.807, 3.194], [1.278, 5.42, 3.194], [3.832, 1.807, 3.194], [3.832, 5.42, 3.194], [5.11, 3.613, 4.471], [5.109, -0.0, 4.466], [2.554, 3.612, 4.472], [2.555, 0.001, 4.468], [1.277, 0.902, 4.468], [3.833, 0.904, 4.47], [1.278, 4.516, 4.469], [3.831, 4.513, 4.467], [1.277, 1.814, 5.743], [5.109, 2.711, 5.748], [3.832, 1.812, 5.747], [3.831, 5.415, 5.745], [1.277, 5.415, 5.75], [2.555, 2.712, 5.756], [2.554, 6.324, 5.748], [5.109, 6.324, 5.744], [5.109, 3.614, 7.034], [5.112, 0.012, 6.991], [2.554, 3.626, 7.02], [2.553, 0.012, 7.006], [1.28, 0.917, 7.017], [3.83, 0.912, 7.02], [3.832, 4.518, 7.02], [1.277, 4.517, 7.024], [1.267, 1.833, 8.339], [3.841, 1.834, 8.337], [1.279, 5.416, 8.338], [3.83, 5.411, 8.338], [5.109, 2.702, 8.322], [5.108, 6.297, 8.284], [2.553, 2.71, 8.358], [2.557, 6.322, 8.313], [5.112, 0.152, 9.276], [5.11, 3.673, 9.571], [2.556, 0.154, 9.37], [2.556, 3.859, 9.401], [1.265, 0.823, 9.584], [3.848, 0.822, 9.582], [1.278, 4.518, 9.581], [3.832, 4.518, 9.583], [0.0, 1.599, 11.59], [-0.0, 5.075, 11.74], [2.555, 6.827, 13.118], [2.555, 3.071, 13.229], [0.0, 4.209, 14.939], [-0.001, 0.63, 15.026], [2.555, 6.304, 16.604], [2.554, 2.735, 16.548], [-0.0, 0.624, 18.329], [-0.001, 4.363, 18.336], [2.554, 2.719, 20.126], [2.553, 6.281, 20.066], [-0.001, 4.187, 21.727], [-0.002, 0.607, 21.632]]}}], "notes_on_the_results": {"notes": ["the search could add or remove atoms at the chemical potentials given, as if from a reservoir, and the interface energy includes what that gained; had the two crystals been their only source, with pure elements left over, the same cells would give 3.46 J/m², or less if those elements reacted in turn"]}, "run_times": ["structure search with the learned potential PET-MAD (138 atoms): 1,067 s on 16 vCPUs (AMD EPYC).", "r²SCAN relaxation in our DFT code (138 atoms): 376 s on 16 vCPUs (AMD EPYC).", "r²SCAN single point in our DFT code (138 atoms): 228 s on 16 vCPUs (AMD EPYC)."]}